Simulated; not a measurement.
{"formula": "In2O3", "space_group": "Ia-3", "property": "surface energy and band edges", "of": {"face": "(1 1 1)", "termination": "3 O, with 3 O at 0.26 Å and 3 O at 0.43 Å beneath it as cut"}, "method": {"name": "r²SCAN on a slab, with HSE06 for the band edges that are marked so", "program": "dft", "known_error": "In our tests on ten faces, ionisation energies were on average 0.4 eV off in HSE06 and 0.8 in r²SCAN, and up to 1.1 and 1.7 too low (MgO), and seven faces' affinities 0.3 and 0.4 eV off on average, and up to 0.9 and 1.2; the surface energy is untested."}, "notes": ["The band edges are the crystal's own, and leave out the face's states in the gap.", "The cut breaks 13.4 In–O (2.14 to 2.23 Å) bonds per nm², for the two new faces together.", "The slab is bare and stoichiometric. A learned potential (PET-OMat) chose its cut and starting positions, from which r²SCAN relaxed it, with its middle held. A reconstruction may have been missed.", "The remaining notes are on the crystal's structure and ground state.", "The gap of an oxide of Zn, Cd, In or tetravalent Sn in r²SCAN is often half the real one."], "structure": {"cell": {"a": 10.158}, "sites": [["In", "8a", 0, 0, 0], ["In", "24d", 0.2839, 0, 0.25], ["O", "48e", 0.0954, 0.1401, 0.6321]], "relaxed_in": "r²SCAN", "starting_structure": "a measured one from the Crystallography Open Database", "slab": {"atoms": 240, "thickness_A": 17.6, "surface_cell": {"a": 14.37, "b": 14.37, "gamma": 60.0}}}, "values": {"surface_energy_J_per_m2": 1.01, "ionisation_energy_eV": 6.89, "electron_affinity_eV": 5.23, "ionisation_energy_hse06_eV": 7.56, "electron_affinity_hse06_eV": 4.96, "gap_at_face_eV": 1.21, "filled_surface_states_above_valence_top_eV": 0.44, "tensile_surface_stress_averaged_over_directions_N_per_m": 2.2, "outer_atoms_move_out_from_slab_middle_A": {"O": -0.02}}, "measured": ["The measured ionisation energy is about 7 eV, on the (111) face, by photoelectron spectroscopy, on an epitaxial film (Hohmann et al., Journal of Physics: Condensed Matter, 2011).", "The measured electron affinity is 4.18 eV, on the (111) face, at room temperature, by photoemission, on a single crystal (Nazarzahdemoafi et al., arXiv:1510.08391, 2015).", "A measured value depends on the face, and on how clean and flat the surface was.", "Measured: electron affinity 4.18 eV ((111) face, 300 K, photoemission).", "Measured on In2O3 (Ia-3): ionisation energy 8.15 eV."], "ground_state": {"method": "r²SCAN", "program": "dft", "energy_above_hull_meV_per_atom": 0, "magnetic_order": "none"}, "run_times": {"this_property": ["The learned potential PET-OMat, first guess at the structure, which DFT may not use (40 atoms): 11 s on 4 vCPUs (AMD EPYC).", "The learned potential PET-OMat, screening and relaxations of candidate slabs, 5 runs: from 9 s (at most 128 atoms) to 5.2 min (at most 200 atoms, 5 faces) on 16 vCPUs, summing to 15 min.", "r²SCAN relaxation in a fixed cell, 5 runs (cell with vacuum, 4 steps): from 3.0 min (80 atoms, 4 k-points) to 58 min (200 atoms, 2 k-points) on 16 vCPUs, summing to 1.9 h.", "r²SCAN relaxation in a fixed cell (320 atoms, 2 k-points, cell with vacuum, 4 steps): 70 min on 32 vCPUs (AMD EPYC).", "r²SCAN single point, 11 runs: from 13 s (40 atoms, 22 k-points) to 11 min (240 atoms, 4 k-points, cell with vacuum) on 16 vCPUs, summing to 34 min.", "r²SCAN single point (40 atoms, 36 k-points): 39 s on 4 vCPUs (AMD EPYC).", "r²SCAN single point (320 atoms, 2 k-points, cell with vacuum): 17 min on 32 vCPUs (AMD EPYC).", "r²SCAN single point with band energies, 2 runs (cell with vacuum): 5.0 min (240 atoms, 4 k-points, bands at 6 k-points) and 68 min (320 atoms, 2 k-points, bands at 9 k-points) on 32 vCPUs (AMD EPYC).", "r²SCAN single point with band energies (40 atoms, 3×3×3 k-mesh, bands at 1 k-point): 13 s on 4 vCPUs (AMD EPYC).", "r²SCAN single point with band energies (120 atoms, 9 k-points, bands at 20 k-points, cell with vacuum): 28 min on 16 vCPUs (Intel Xeon).", "HSE06 single point with band energies (40 atoms, 3×3×3 k-mesh, bands at 1 k-point): 1.7 min on 32 vCPUs (AMD EPYC).", "HSE06 single point, 2 runs (cell with vacuum): 10 min (160 atoms, 1 k-point) and 31 min (80 atoms, 4 k-points) on 16 vCPUs (AMD EPYC).", "HSE06 single point, out of memory (200 atoms, 2 k-points, cell with vacuum): 62 s on 16 vCPUs (AMD EPYC).", "Together these used 148 vCPU-hours.", "These runs were for 3 cuts of its faces together."]}}